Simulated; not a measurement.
{"material": "amorphous SiO₂/largely crystalline HfO₂ with an oxide layer of 75% Be and 25% Sc", "family": "dipole layers between amorphous silica and largely crystalline hafnia", "design": {"dopant": "Sc", "codopant": "Be", "share": 75}, "added_cations_1e14_per_cm2": {"Be": 5.44, "Sc": 1.81}, "method": "Learned potentials made this structure. NEP89 quenched the two films, and PET-MAD relaxed them, and then, with every mass set to 25 u, melted the middle of the stack at 5000 K, held it at 3200 K for 4.5 ps, cooled it to 1400 K in 9 ps and then to 100 K, and relaxed it. r²SCAN at 500 eV (PAW, Γ point, dipole correction) then relaxed it for up to 12 steps, towards 0.12 eV/Å. Atoms tagged 0 stayed where the potentials put them, and those tagged 2 moved as one body. The undoped stacks' and crystalline oxides' values were calculated beforehand in the DFT code, with the same PAW files. A threshold shift is the vacuum step of a blank, which is the same stack with a layer of HfO₂, less this stack's.", "check_against_measurements": "This method missed its check: for six elements, differences between mean shifts were 0.32 V off, where 0.25 was allowed and predicting no change gives 0.44. That supports a large change's direction, and not its size. The other quantities are unchecked. No measured shift was compared for Be. Measured with Sc alone, in other stacks: −0.05 V for a whole film of its oxide, with fixed charge taken out (Adachi et al., ECS Transactions 11(4), 157, 2007).", "limits": "There is no silicon channel, gate metal or fixed charge, and the layer was put at the interface by hand. The potentials have no explicit long-range electrostatics. PET-MAD's energies favour large dipoles more than r²SCAN's do, so it probably exaggerates differences between layers. The slab's free faces can set its gap. The melt's height is fixed by an assumed volume for each oxide, which the added thickness mostly repeats.", "note": "This is one small glass. Its step scatters from glass to glass by 0.6 to 1.2 V, depending on the layer, so only the mean of many is a prediction. A state's shares are as the DFT code divides it among the atoms, and another division would give other shares.", "zero_of_the_shifts": "The blank only adds HfO₂ to HfO₂, which should shift nothing, yet its vacuum step lies 0.26 ± 0.05 V from that of the stack with no layer, for an unknown cause. So the zero of these shifts is unsure by about that much, and those from the blank were mostly more negative than the measured ones.", "threshold_shift_of_all_cells_V": {"mean": 0.051, "standard_error": 0.065, "cells": 128, "mean_from_the_stack_with_no_layer": 0.316}, "r2SCAN": {"vacuum_step_hafnia_less_silica_eV": -1.346, "slab_gap_eV": 4.195, "highest_filled_state_shares": {"O": 0.95, "Si": 0.0, "Hf": 0.05, "Be": 0.0, "Sc": 0.0}, "lowest_empty_state_shares": {"O": 0.23, "Si": 0.0, "Hf": 0.12, "Be": 0.01, "Sc": 0.64}, "threshold_shift_V": -0.276, "largest_force_left_eV_per_angstrom": 0.075, "dopants": {"Be": {"effective_coordination_number": 2.97, "oxygen_bond_angstrom": 1.564, "share_of_its_oxygens_on_Si": 0.59, "share_of_its_oxygens_on_Hf": 0.59}, "Sc": {"effective_coordination_number": 5.16, "oxygen_bond_angstrom": 2.119, "share_of_its_oxygens_on_Si": 0.22, "share_of_its_oxygens_on_Hf": 0.78}}, "Si_O_Si_bridges": 41, "oxygens_on_one_Si": 14, "O_O_bonds": 0}, "structure_from_the_learned_potentials": {"cell_angstrom": [10.5, 10.5, 28.0], "elements": "O Si O Si O O O Si Si Si Si O O O O O O O Si O O O O O O O O Si Si O O O Si Si Si Si O O O O O Si O Si Si O O Si O O O Si Si Si O O Si O O O O O O O O O O Si Si O O Si O O O O Hf O Hf O Hf O O O O O O O Hf O O O O Hf O Hf Hf Hf Hf Hf O O O O O O O O Hf Hf O O O O O O O O Hf Hf O O Hf O Hf O O Hf O Hf O Hf O O Hf O Hf O Hf Hf O Hf O O O Be Be Be Be O Sc Be Be O Sc O O O O O O", "tags": "11100011011101111000110011011101001011001111000111100000000100000100000112211211111112122112122122112222121111211122211212222222211211212212112211111111111111111", "positions_angstrom": [[8.796, 5.994, 12.002], [3.454, 1.304, 15.752], [6.701, 2.589, 10.061], [8.991, 2.382, 6.452], [5.299, 9.043, 7.351], [9.316, 6.219, 5.366], [2.347, 0.253, 16.297], [9.418, 1.629, 11.275], [4.609, 7.704, 7.934], [0.375, 4.39, 10.352], [3.941, 5.448, 13.202], [1.88, 10.221, 10.284], [9.418, 9.768, 7.714], [10.119, 0.28, 11.907], [7.132, 5.725, 10.051], [2.192, 7.442, 10.28], [3.994, 5.341, 9.798], [3.86, 3.095, 8.24], [1.38, 1.75, 6.811], [6.755, 5.609, 5.359], [5.228, 5.59, 14.177], [4.66, 7.755, 9.562], [10.026, 8.776, 5.365], [5.055, 3.831, 6.1], [5.487, 2.122, 12.443], [8.775, 1.027, 9.915], [8.08, 2.36, 7.806], [3.645, 6.816, 10.44], [7.236, 5.852, 11.672], [0.782, 5.389, 11.597], [10.437, 7.407, 7.564], [8.121, 2.104, 12.219], [5.292, 5.45, 6.032], [2.692, 6.386, 6.383], [2.687, 0.926, 9.611], [8.342, 5.941, 8.992], [4.033, 6.519, 11.987], [9.721, 5.251, 9.577], [0.071, 2.704, 6.725], [8.96, 0.892, 5.748], [1.733, 4.109, 9.562], [9.664, 9.236, 11.544], [10.292, 2.953, 10.922], [10.285, 6.392, 12.396], [9.948, 10.167, 6.216], [8.339, 5.241, 7.551], [8.464, 3.611, 5.533], [7.509, 1.556, 9.068], [8.093, 9.126, 11.638], [10.449, 8.034, 12.378], [3.234, 1.944, 10.77], [4.161, 2.634, 6.718], [5.199, 0.071, 7.866], [8.218, 5.172, 5.932], [0.951, 0.298, 6.213], [2.693, 2.35, 6.046], [10.4, 7.28, 5.933], [2.547, 5.174, 7.476], [3.906, 0.121, 8.845], [10.296, 8.758, 10.01], [8.208, 7.57, 8.833], [5.4, 6.366, 7.399], [3.919, 6.022, 5.349], [6.625, 0.3, 8.574], [1.715, 1.569, 8.375], [3.399, 3.929, 12.831], [4.995, 1.237, 6.74], [9.597, 8.398, 8.564], [3.162, 4.442, 8.804], [3.12, 7.67, 7.277], [1.366, 6.71, 5.532], [6.731, 2.834, 11.675], [2.597, 4.197, 18.09], [1.813, 9.623, 22.647], [1.814, 6.125, 22.651], [7.551, 2.59, 15.128], [4.482, 4.164, 18.512], [1.811, 2.623, 22.647], [5.869, 7.382, 14.694], [5.1, 6.099, 18.976], [6.015, 0.822, 17.996], [0.934, 4.961, 16.135], [5.451, 2.552, 19.063], [0.032, 6.104, 18.766], [8.42, 0.22, 14.4], [4.218, 4.376, 20.637], [6.053, 4.611, 17.227], [9.468, 4.381, 20.636], [2.964, 7.874, 22.223], [0.022, 5.875, 13.896], [2.648, 8.334, 17.957], [9.471, 7.873, 20.638], [4.534, 1.672, 16.913], [2.96, 0.874, 22.22], [6.739, 0.876, 20.834], [10.149, 6.465, 15.708], [0.378, 9.623, 21.118], [5.629, 6.125, 21.122], [4.441, 7.972, 18.442], [9.008, 7.86, 18.666], [9.465, 0.88, 20.635], [1.493, 4.376, 20.833], [9.504, 9.627, 22.586], [9.502, 2.628, 22.587], [9.763, 2.924, 16.892], [9.506, 6.125, 22.593], [3.965, 8.274, 14.556], [5.458, 7.307, 16.743], [1.221, 9.298, 16.991], [0.637, 4.286, 18.063], [6.743, 4.376, 20.831], [2.689, 5.959, 14.157], [0.349, 2.506, 19.043], [7.563, 6.734, 18.311], [4.214, 0.875, 20.637], [7.065, 6.125, 22.65], [4.255, 9.626, 22.595], [2.749, 2.695, 15.3], [1.668, 4.046, 14.396], [8.21, 0.876, 22.219], [5.404, 9.635, 18.919], [4.255, 6.123, 22.591], [8.214, 7.874, 22.221], [1.498, 7.874, 20.831], [2.961, 4.373, 22.221], [7.062, 2.627, 22.648], [6.745, 7.874, 20.833], [5.625, 2.626, 21.121], [7.064, 9.624, 22.648], [9.586, 1.034, 18.388], [0.235, 9.738, 18.854], [5.626, 9.624, 21.122], [7.744, 1.906, 18.037], [9.807, 8.167, 16.822], [0.375, 2.626, 21.118], [0.231, 2.865, 13.921], [8.212, 4.376, 22.221], [1.489, 0.874, 20.831], [8.271, 9.542, 16.014], [0.377, 6.126, 21.122], [8.674, 5.304, 16.227], [7.783, 3.643, 16.743], [4.22, 7.881, 20.64], [4.252, 2.625, 22.59], [6.489, 0.013, 16.159], [1.56, 8.797, 10.16], [3.943, 2.577, 11.954], [6.907, 8.641, 12.413], [4.518, 9.629, 14.09], [7.813, 7.823, 15.1], [6.525, 0.973, 14.214], [6.285, 6.174, 17.656], [2.643, 7.437, 14.749], [8.14, 9.731, 18.162], [9.56, 1.821, 15.042], [6.575, 7.109, 12.482], [1.374, 7.88, 15.496], [6.679, 4.394, 12.124], [10.022, 0.279, 16.481], [5.984, 9.379, 13.513], [4.302, 0.596, 14.511]]}, "structure_after_r2SCAN": {"cell_angstrom": [10.5, 10.5, 28.0], "elements": "O Si O Si O O O Si Si Si Si O O O O O O O Si O O O O O O O O Si Si O O O Si Si Si Si O O O O O Si O Si Si O O Si O O O Si Si Si O O Si O O O O O O O O O O Si Si O O Si O O O O Hf O Hf O Hf O O O O O O O Hf O O O O Hf O Hf Hf Hf Hf Hf O O O O O O O O Hf Hf O O O O O O O O Hf Hf O O Hf O Hf O O Hf O Hf O Hf O O Hf O Hf O Hf Hf O Hf O O O Be Be Be Be O Sc Be Be O Sc O O O O O O", "tags": "11100011011101111000110011011101001011001111000111100000000100000100000112211211111112122112122122112222121111211122211212222222211211212212112211111111111111111", "positions_angstrom": [[8.765, 5.96, 11.96], [3.375, 1.053, 15.686], [6.72, 2.539, 10.064], [8.991, 2.382, 6.452], [5.299, 9.043, 7.351], [9.316, 6.219, 5.366], [2.255, 0.004, 16.195], [9.443, 1.572, 11.257], [4.609, 7.704, 7.934], [0.369, 4.362, 10.344], [3.868, 5.307, 13.145], [1.853, 10.175, 10.239], [9.418, 9.768, 7.714], [10.103, 0.203, 11.908], [7.114, 5.665, 10.01], [2.179, 7.407, 10.276], [4.022, 5.334, 9.772], [3.86, 3.095, 8.24], [1.38, 1.75, 6.811], [6.755, 5.609, 5.359], [5.156, 5.416, 14.114], [4.646, 7.747, 9.566], [10.026, 8.776, 5.365], [5.055, 3.831, 6.1], [5.499, 2.014, 12.417], [8.803, 0.983, 9.89], [8.08, 2.36, 7.806], [3.635, 6.788, 10.431], [7.214, 5.76, 11.63], [0.759, 5.33, 11.617], [10.437, 7.407, 7.564], [8.153, 2.031, 12.201], [5.292, 5.45, 6.032], [2.692, 6.386, 6.383], [2.667, 0.89, 9.596], [8.342, 5.941, 8.992], [3.958, 6.432, 11.98], [9.724, 5.242, 9.573], [0.071, 2.704, 6.725], [8.96, 0.892, 5.748], [1.743, 4.109, 9.571], [9.631, 9.158, 11.559], [10.302, 2.907, 10.886], [10.244, 6.321, 12.412], [9.948, 10.167, 6.216], [8.339, 5.241, 7.551], [8.464, 3.611, 5.533], [7.532, 1.533, 9.061], [8.063, 9.022, 11.632], [10.427, 7.964, 12.396], [3.212, 1.873, 10.767], [4.161, 2.634, 6.718], [5.199, 0.071, 7.866], [8.218, 5.172, 5.932], [0.951, 0.298, 6.213], [2.693, 2.35, 6.046], [10.4, 7.28, 5.933], [2.547, 5.174, 7.476], [3.906, 0.121, 8.845], [10.282, 8.71, 10.022], [8.208, 7.57, 8.833], [5.4, 6.366, 7.399], [3.919, 6.022, 5.349], [6.625, 0.3, 8.574], [1.715, 1.569, 8.375], [3.377, 3.783, 12.758], [4.995, 1.237, 6.74], [9.597, 8.398, 8.564], [3.162, 4.442, 8.804], [3.12, 7.67, 7.277], [1.366, 6.71, 5.532], [6.751, 2.739, 11.678], [2.52, 3.824, 18.03], [1.708, 9.278, 22.555], [1.709, 5.78, 22.559], [7.5, 2.345, 15.053], [4.407, 3.823, 18.411], [1.706, 2.278, 22.556], [5.752, 7.217, 14.624], [4.994, 5.766, 18.877], [5.943, 0.514, 17.937], [0.937, 4.632, 16.064], [5.403, 2.236, 18.983], [-0.066, 5.774, 18.609], [8.333, -0.015, 14.324], [4.113, 4.03, 20.546], [5.972, 4.308, 17.127], [9.363, 4.036, 20.544], [2.859, 7.529, 22.131], [-0.088, 5.737, 13.892], [2.566, 8.108, 17.91], [9.366, 7.528, 20.546], [4.448, 1.384, 16.863], [2.855, 0.529, 22.128], [6.634, 0.531, 20.742], [10.168, 6.162, 15.752], [0.273, 9.278, 21.026], [5.524, 5.78, 21.03], [4.342, 7.661, 18.368], [8.891, 7.557, 18.572], [9.36, 0.535, 20.543], [1.388, 4.03, 20.741], [9.399, 9.282, 22.494], [9.397, 2.283, 22.495], [9.703, 2.635, 16.79], [9.401, 5.78, 22.501], [3.858, 8.108, 14.465], [5.318, 7.009, 16.657], [1.139, 9.048, 16.923], [0.569, 3.927, 17.974], [6.638, 4.032, 20.74], [2.606, 5.763, 14.105], [0.263, 2.158, 18.956], [7.422, 6.473, 18.196], [4.109, 0.53, 20.545], [6.96, 5.78, 22.558], [4.15, 9.281, 22.503], [2.704, 2.454, 15.218], [1.644, 3.801, 14.304], [8.105, 0.531, 22.127], [5.33, 9.305, 18.827], [4.15, 5.778, 22.499], [8.109, 7.529, 22.13], [1.393, 7.53, 20.74], [2.856, 4.028, 22.13], [6.957, 2.282, 22.557], [6.64, 7.529, 20.741], [5.52, 2.281, 21.029], [6.959, 9.279, 22.556], [9.486, 0.713, 18.319], [0.123, 9.412, 18.784], [5.521, 9.279, 21.03], [7.676, 1.612, 17.943], [9.714, 7.9, 16.747], [0.27, 2.28, 21.026], [0.192, 2.643, 13.845], [8.107, 4.031, 22.129], [1.384, 0.529, 20.739], [8.194, 9.296, 15.936], [0.272, 5.781, 21.03], [8.643, 5.029, 16.191], [7.725, 3.375, 16.671], [4.115, 7.536, 20.548], [4.147, 2.28, 22.498], [6.407, -0.24, 16.076], [1.532, 8.752, 10.158], [3.965, 2.46, 11.933], [6.854, 8.512, 12.376], [4.421, 9.448, 13.975], [7.67, 7.624, 15.031], [6.434, 0.755, 14.176], [6.143, 5.87, 17.565], [2.576, 7.234, 14.689], [8.038, 9.453, 18.088], [9.512, 1.564, 14.95], [6.502, 6.989, 12.419], [1.328, 7.625, 15.48], [6.698, 4.3, 12.105], [9.954, 0.003, 16.401], [5.888, 9.229, 13.423], [4.224, 0.404, 14.426]]}, "run_times": ["melt and quench of 2 cells with the learned potential PET-MAD, 64 runs (161 atoms): 1,920 to 4,810 s each on 4 vCPUs (AMD EPYC, Intel Xeon).", "r²SCAN relaxation, 128 runs (161 atoms): 111 to 1,269 s each on 16 vCPUs (AMD EPYC, Intel Xeon).", "HSE06 single point, 4 runs (161 atoms): 605 to 812 s each on 16 vCPUs (AMD EPYC, Intel Xeon)."]}